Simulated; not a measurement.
{"formula": "RbAg2MnBr8", "space_group": "P-1", "property": "relaxed structure and formation energy", "method": {"name": "r²SCAN+U+rVV10 (U = 1.7 eV on Mn)", "program": "dft", "known_error": "On oxides and halides with a U in our tests, it missed measured formation enthalpies by 0.03 eV per atom and volumes by 2% on average. Its competing phases and elements may have used any of our builds. Put on one zero, their energies agreed within 0.13 meV per atom in nine of ten, but about one magnetic run in fifty ended in another state."}, "notes": ["A learned potential took the relaxation's first steps, and DFT finished it. No distortion of lower symmetry was looked for, except any that an order of spins or orbitals brings, so the crystal may be unstable against one.", "The hull is built from a list of measured and predicted phases of these elements, in the same method. Most of those were relaxed by a learned potential and then loosely by DFT, which in a few left the potential's cell as it was.", "The energies of the metals with a U, and of O₂, F₂ and Cl₂, each have a shift that is fitted to measured formation enthalpies.", "A label such as Br1 counts that element's sites, in the structure's order.", "The formation energy is relative to bcc Rb, fcc Ag, Mn's fitted energy and solid Br₂.", "Our list of phases has no other structure of this formula, so none was compared.", "r²SCAN+U+rVV10 can choose the wrong magnetic order, or give one to a crystal that really has none."], "caution": "Some of these results are doubtful; see the notes after them.", "structure": {"cell": {"a": 7.162, "b": 6.591, "c": 7.613, "alpha": 85.36, "beta": 82.24, "gamma": 84.54}, "sites": [["Rb", "1a", 0, 0, 0], ["Ag", "2i", 0.2672, 0.5554, 0.3868], ["Mn", "1f", 0.5, 0, 0.5], ["Br", "2i", 0.345, 0.692, 0.6803], ["Br", "2i", 0.1387, 0.4734, 0.1075], ["Br", "2i", 0.1533, 0.2172, 0.5368], ["Br", "2i", 0.4164, 0.8578, 0.2014]], "relaxed_in": "r²SCAN+U+rVV10 (U = 1.7 eV on Mn)", "before_relaxation": {"source": "a calculated one from the Alexandria database", "space_group": "P-1", "cell": {"a": 6.081, "b": 6.928, "c": 9.332, "alpha": 86.95, "beta": 73.77, "gamma": 83.56}, "sites": [["Rb", "1a", 0, 0, 0], ["Ag", "2i", 0.1891, 0.5973, 0.3029], ["Mn", "1f", 0.5, 0, 0.5], ["Br", "2i", 0.1808, 0.8381, 0.6431], ["Br", "2i", 0.2389, 0.5029, 0.02], ["Br", "2i", 0.2536, 0.3274, 0.5173], ["Br", "2i", 0.4256, 0.9177, 0.2607]]}}, "values": {"formation_energy_eV_per_atom": -0.783, "energy_above_hull_meV_per_atom": 44, "band_gap_eV": 0.0, "states_at_fermi_level_per_eV_per_atom": 0.27, "unenhanced_sommerfeld_coefficient_mJ_per_K2_per_mol_of_atoms": 0.63, "density_g_per_cm3": 4.67, "volume_Å3_per_atom": 29.47, "magnetic_order": "antiferromagnetic", "kind_of_order_is_decided_in_this_method": true, "net_moment_μB_per_formula_unit": 0.0, "dimensions_of_bonding": 3, "is_polar": false, "nearest_neighbours_Å": {"Ag–Br": 2.54, "Mn–Br": 2.61, "Rb–Br": 3.55}, "neighbours": {"Rb": "10 Br at 3.55 to 3.79 Å [2 more Br at 4.41 Å]", "Ag": "6 Br (4 at 2.54 to 2.62 and 2 at 3.09 to 3.23 Å) [AgBr₆ octahedron, uneven bonds, angles 81 to 97°]", "Mn": "6 Br (2 at 2.61, 2 at 2.69 and 2 at 2.74 Å) [MnBr₆ octahedron]", "Br1 and Br3": "1 Mn at 2.61 to 2.74 Å, 2 Ag (1 at 2.57 to 2.62 and 1 at 3.09 to 3.23 Å) and 1 Rb at 3.76 to 3.79 Å", "Br2": "1 Ag at 2.54 Å, 1 Br at 2.72 Å (Ag–Br–Br 150°) and 2 Rb at 3.55 and 3.58 Å", "Br4": "1 Ag at 2.58 Å, 1 Mn at 2.69 Å (Ag–Br–Mn 90°) and 1 Rb at 3.55 Å"}, "shortest_distances_of_other_pairs_Å": {"Ag–Mn": 3.72, "Ag–Ag": 3.94}, "lowest_mixture_of_other_formulas": [{"formula": "RbAgBr3", "space_group": "P4mm", "share_of_atoms": 0.417, "formation_energy_eV_per_atom": -1.043, "structure_is_from": "the Materials Project"}, {"formula": "MnBr2", "space_group": "P-3m1", "share_of_atoms": 0.25, "formation_energy_eV_per_atom": -1.259, "structure_is_from": "the Materials Project"}, {"formula": "Ag3Br4", "space_group": "C2/m", "share_of_atoms": 0.194, "formation_energy_eV_per_atom": -0.397, "structure_is_by_analogy": true}, {"formula": "Br2", "share_of_atoms": 0.139}], "energy_above_that_mixture_meV_per_atom": 44}, "notes_on_the_results": {"notes": ["The states at the Fermi level are averaged over about 0.1 eV. Its bands overlap so little that this average may be what gives it most of them, so they and the Sommerfeld coefficient are only rough.", "The crystal's relaxation moved far from the starting structure.", "Through its 6 Br, Ag shares edges with 2 Ag and 2 Mn, and a corner with 1 Mn. Through its 6 Br, Mn shares edges with 4 Ag, and corners with 2 Ag. That count leaves out Rb.", "Occupations of the d shells' natural orbitals, out of 1 for each spin, with U = 1.7 eV on Mn: Mn, majority 1.00 × 3, 0.99, 0.98 and minority 0.12, 0.10, 0.02 × 3.", "The electrons with a U may settle in several states, and this is the lowest that a search found in this cell.", "It has no gap, as the valence and conduction bands overlap, by at least 0.04 eV.", "The crystal comes out as a metal with its U, which suits insulators: a U favours moments, and an order of charges or orbitals that would open a gap can be missed."]}, "run_times": {"relaxation_and_ground_state": ["The learned potential PET-OMat, first guess at the structure, which DFT may not use (12 atoms): 12 s on 4 vCPUs (AMD EPYC).", "r²SCAN+U+rVV10 single point, 42 runs (spin-polarised): from 5 s (12 atoms, 32 k-points) to 2.6 min (12 atoms, 288 k-points) on 16 vCPUs, summing to 23 min.", "r²SCAN+U+rVV10 single point, 2 runs (12 atoms, 16 k-points, spin-polarised, light settings): 6 to 7 s each on 4 vCPUs (AMD EPYC).", "r²SCAN+U+rVV10 search for the lowest filling of the orbitals, 2 runs (12 atoms, spin-polarised, light settings): 13 s (8 k-points) and 87 s (12 k-points) on 4 vCPUs (AMD EPYC).", "r²SCAN+U+rVV10 search for the lowest filling of the orbitals (24 atoms, 4 k-points, spin-polarised, light settings): 20 s on 16 vCPUs (Intel Xeon).", "r²SCAN+U+rVV10 relaxation, 11 runs (spin-polarised): from 15 s (12 atoms, 120 k-points, 2 steps) to 6.8 min (48 atoms, 72 k-points, 23 steps) on 16 vCPUs, summing to 30 min.", "r²SCAN+U+rVV10 single point (24 atoms, 144 k-points, spin-polarised): 2.6 min on 32 vCPUs (AMD EPYC).", "r²SCAN+U+rVV10 relaxation (24 atoms, 144 k-points, spin-polarised, 12 steps): 46 min on 32 vCPUs (AMD EPYC).", "r²SCAN+U+rVV10 single point, 20 runs (spin-polarised): from 11 s (24 atoms, 8 k-points, light settings) to 7.3 min (24 atoms, 336 k-points) on 16 vCPUs (Intel Xeon), summing to 25 min.", "r²SCAN+U+rVV10 relaxation, 2 runs (24 atoms, 60 k-points, spin-polarised): 57 s (4 steps) and 3.2 min (2 steps) on 16 vCPUs (Intel Xeon).", "r²SCAN+U+rVV10 single point with band energies, 3 runs (24 atoms, 144 k-points, spin-polarised): from 64 s (bands at 15 k-points) to 8.3 min (bands at 184 k-points) on 16 vCPUs (Intel Xeon), summing to 11 min.", "Together these used 51 vCPU-hours."]}}